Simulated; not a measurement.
{"subject": "Diffusion of Cl in place of Ni, with one Ni vacancy, along the Σ11 (113)[1-10] symmetric tilt boundary of NiSi2 (fluorite)", "series": ["Vacancies, alone or with a guest, diffusing along the Σ11 (113)[1-10] symmetric tilt boundary of NiSi2 (fluorite), in which the moving element changes", "Diffusion of Cl in place of Ni, with one Ni vacancy, along grain boundaries of NiSi2 (fluorite), in which the boundary changes"], "method": "Plane-wave PAW r²SCAN, at a cutoff of 480 eV, with no spin–orbit coupling, zero-point energy, tunnelling or entropy. The periodic cell has 126 sites and one defect, 8.5 Å from its images. Its size is fixed, as are the atoms at its second boundary, 11.7 Å away. The perfect crystal's cell has 96 sites, and meshes that are about as dense. A learned potential proposed the defect's forms and the hops between them, some of several atoms at once, within about 4.5 Å of the boundary. An optimiser of ours then relaxed on r²SCAN's forces the forms that might be lowest, and the forms and saddles of the lowest routes, aiming at 0.03 eV/Å, on 5 k-points and with a Gaussian smearing of 0.25 eV. Those runs had no spin. It passed by those of the host's hops that the potential, corrected by the case's DFT results, put about 0.3 eV or more under their route's top. For some lesser hop it found only a path that stays under the route's top, and no saddle. Hops in which atoms pass from site to site in a ring round the cell, or that take an antisite about half its width from the rest of the defect, were left out. Each relaxed hop was traced from end to end, in steps that move no atom by more than about 1 Å, so a short one may have no points but its ends and its top. No frequencies were calculated. Each energy is a single point on 35 k-points, with a search for lower electronic states, extrapolated from a smearing of 0.15 eV. There the program solves a few k-points and interpolates to the rest, and the search's trials take a coarser mesh. The other methods are such single points on r²SCAN's deciding structures, on 35 k-points, scaled to their own volume of NiSi2: PBEsol (390 eV, lengths × 1.0007) and RPBE (390 eV, lengths × 1.0174). Lengths, charges and moments are r²SCAN's. A route is a chain of hops that carries Cl on without end, at least partly along the named direction, and its migration barrier is its highest point over that defect's lowest form. A guest and its vacancy or extra atom travel together, within about half the cell's width, so routes on which they part are left out. Of the host's atoms only Ni was sent from site to site, so forms and routes with antisites weren't sought, though any that turned up count. They could raise or lower the barrier. Each migration barrier counts from the lowest state in its own cell, so where the boundary binds the mover it can have a higher one than the crystal and still carry more.", "known_errors": "In random cases without a gap, a second search, twice as hard and on another potential, changed the easiest direction's value by 0.03 eV on average (2% of the mean value), and by over 0.1 eV in 4 of 32, and the other direction's by 0.02 eV on average (1% of the mean value), and by over 0.1 eV in 3 of 32. In tests, mostly of metals' grain boundaries, a new search in a cell of about twice the area changed the easiest direction's value by 0.15 eV on average (8% of the mean value), and by over 0.1 eV in 7 of 12, and the other direction's by 0.13 eV on average (6% of the mean value), and by over 0.1 eV in 3 of 11. One ordered boundary or interface at 0 K isn't a real one, which is more disordered and has many routes. ", "lab_check": "Too few measurements could be compared to pass or fail our migration barriers in conducting compounds. The mean error of r²SCAN was 1.56 eV for 3 loosely measured activation energies of guests in films of TiN (205% of their size, with all of ours too high). Such measurements disagree widely, and a film may have open gaps between its grains.", "clean_boundary": {"method": "r²SCAN", "crystal": "fluorite", "sigma": 11, "disorientation_deg": 50.48, "energy_J_m2": 0.734, "excess_volume_A": 0.31, "work_of_separation_J_m2": 2.15, "roomiest_hole_radius_A": 2.31, "roomiest_hole_radius_in_the_bulk_A": 2.33, "repeat_in_coincidence_cells": 1, "found_by": "A search of 2,707 trials on interatomic potentials, ranked by the learned PET-MAD, varied the grains' slide, the boundary's number of atoms and its repeat, at the crystal's composition. r²SCAN relaxed the lowest candidates, and this is the lowest of those that ended soundly, or the simplest that ties with it.", "parted_faces": "That work of separation is to the faces that its cut leaves. "}, "doubts": ["At the boundary a lone Ni vacancy's lowest form has antisites in r²SCAN. Those weren't sought systematically beside the guest, so the pair may be only metastable, and its values don't compare with that vacancy's.", "Some of these results are doubtful; see the notes after them."], "in_the_perfect_crystal": [{"defect": "Cl in place of Ni, with one Ni vacancy", "searched": {"PET-MAD": {"starts": 108, "forms": 30, "paths": 522}, "r²SCAN": {"forms": 8, "paths": 5, "further_tops_looked_at": 6}}, "forms": [{"form": "A", "Cl": {"neighbours_A": {"Ni": [2.16], "Si": [2.19]}, "next_atom_beyond_those_A": 2.82, "Voronoi_volume_A3": 18.5, "from_the_nearest_Ni_site_A": 1.89, "Bader_charge_e": -0.75}, "antisites": ["Si on Ni, 2.3 Å from the empty site", "Si on Ni, 4.5 Å from the empty site"], "atoms_between_sites": ["Cl"], "element_of_the_empty_site": "Si", "emptiest_Ni_site_before_it_was_emptied": {"neighbours_A": {"Si": [2.33, 2.33, 2.33, 2.33, 2.33, 2.33, 2.33, 2.33]}, "next_atom_beyond_those_A": 3.81, "Voronoi_volume_A3": 11.0}, "nearest_atom_to_that_site_now_A": 0.1, "Cl_to_that_A": 2.96, "host_atoms_well_off_their_sites": 2, "over_the_lowest_form_eV": {"r²SCAN": 0.0}}, {"form": "B", "Cl": {"neighbours_A": {"Si": [2.17, 2.17]}, "next_atom_beyond_those_A": 3.05, "Voronoi_volume_A3": 19.2, "from_the_nearest_Ni_site_A": 1.91, "Bader_charge_e": -0.92}, "antisites": ["Si on Ni, 2.3 Å from the empty site", "Si on Ni, 2.3 Å from the empty site"], "atoms_between_sites": ["Cl"], "element_of_the_empty_site": "Si", "emptiest_Ni_site_before_it_was_emptied": {"neighbours_A": {"Si": [2.33, 2.33, 2.33, 2.33, 2.33, 2.33, 2.33, 2.33]}, "next_atom_beyond_those_A": 3.81, "Voronoi_volume_A3": 11.0}, "nearest_atom_to_that_site_now_A": 0.26, "Cl_to_that_A": 1.91, "host_atoms_well_off_their_sites": 2, "over_the_lowest_form_eV": {"r²SCAN": 0.03}}, {"form": "C", "Cl": {"neighbours_A": {"Si": [2.19, 2.39, 2.87], "Ni": [2.59, 2.76]}, "next_atom_beyond_those_A": 2.95, "Voronoi_volume_A3": 17.3, "from_the_nearest_Ni_site_A": 1.72, "Bader_charge_e": -0.81}, "antisites": ["Si on Ni, 3.8 Å from the empty site"], "atoms_between_sites": ["Cl"], "element_of_the_empty_site": "Ni", "emptiest_Ni_site_before_it_was_emptied": {"neighbours_A": {"Si": [2.33, 2.33, 2.33, 2.33, 2.33, 2.33, 2.33, 2.33]}, "next_atom_beyond_those_A": 3.81, "Voronoi_volume_A3": 11.0}, "nearest_atom_to_that_site_now_A": 0.16, "Cl_to_that_A": 3.2, "host_atoms_well_off_their_sites": 1, "over_the_lowest_form_eV": {"r²SCAN": 0.09}}, {"form": "D", "Cl": {"neighbours_A": {"Si": [2.09, 2.37]}, "next_atom_beyond_those_A": 2.77, "Voronoi_volume_A3": 18.0, "from_the_nearest_Ni_site_A": 1.7, "Bader_charge_e": -0.89}, "antisites": ["Si on Ni, 3.8 Å from the empty site"], "atoms_between_sites": ["Cl"], "element_of_the_empty_site": "Ni", "emptiest_Ni_site_before_it_was_emptied": {"neighbours_A": {"Si": [2.33, 2.33, 2.33, 2.33, 2.33, 2.33, 2.33, 2.33]}, "next_atom_beyond_those_A": 3.81, "Voronoi_volume_A3": 11.0}, "nearest_atom_to_that_site_now_A": 0.2, "Cl_to_that_A": 2.19, "host_atoms_well_off_their_sites": 1, "over_the_lowest_form_eV": {"r²SCAN": 0.19}}, {"form": "E", "Cl": {"neighbours_A": {"Ni": [2.24], "Si": [2.46, 2.48]}, "next_atom_beyond_those_A": 2.77, "Voronoi_volume_A3": 18.0, "from_the_nearest_Ni_site_A": 1.49, "Bader_charge_e": -0.69}, "antisites": ["Ni on Si, 2.3 Å from the empty site", "Si on Ni, 3.8 Å from the empty site", "Si on Ni, 3.8 Å from the empty site"], "atoms_between_sites": ["Cl"], "element_of_the_empty_site": "Ni", "emptiest_Ni_site_before_it_was_emptied": {"neighbours_A": {"Si": [2.33, 2.33, 2.33, 2.33, 2.33, 2.33, 2.33, 2.33]}, "next_atom_beyond_those_A": 3.81, "Voronoi_volume_A3": 11.0}, "nearest_atom_to_that_site_now_A": 0.15, "Cl_to_that_A": 2.4, "host_atoms_well_off_their_sites": 3, "over_the_lowest_form_eV": {"r²SCAN": 1.27}}, {"form": "F", "Cl": {"neighbours_A": {"Si": [2.26, 2.26], "Ni": [2.29]}, "next_atom_beyond_those_A": 2.72, "Voronoi_volume_A3": 16.2, "from_the_nearest_Ni_site_A": 2.02, "Bader_charge_e": -0.86}, "antisites": ["Ni on Si, 2.3 Å from the empty site", "Si on Ni, 3.8 Å from the empty site", "Si on Ni, 3.8 Å from the empty site"], "atoms_between_sites": ["Cl"], "element_of_the_empty_site": "Ni", "emptiest_Ni_site_before_it_was_emptied": {"neighbours_A": {"Si": [2.33, 2.33, 2.33, 2.33, 2.33, 2.33, 2.33, 2.33]}, "next_atom_beyond_those_A": 3.81, "Voronoi_volume_A3": 11.0}, "nearest_atom_to_that_site_now_A": 0.25, "Cl_to_that_A": 2.02, "host_atoms_well_off_their_sites": 3, "over_the_lowest_form_eV": {"r²SCAN": 2.03}}], "main_hops": [{"hop": 1, "between_forms": ["A", "D"], "atoms_that_move_A": [["Si", 2.48], ["Cl", 1.33]], "Cl_at_the_top": {"neighbours_A": {"Si": [2.08], "Ni": [2.2]}, "next_atom_beyond_those_A": 2.87, "Voronoi_volume_A3": 17.7}, "top_over_its_two_ends_eV": {"r²SCAN": [1.14, 0.95]}, "top_over_the_lowest_form_eV": {"r²SCAN": 1.14}}, {"hop": 2, "between_forms": ["F", "E"], "atoms_that_move_A": [["Si", 2.06], ["Si", 1.68]], "Si_at_the_top": {"neighbours_A": {"Cl": [2.21], "Si": [2.29, 2.38, 2.45, 2.46, 2.48, 2.89], "Ni": [2.84]}, "next_atom_beyond_those_A": 3.48, "Voronoi_volume_A3": 13.5, "Bader_charge_e": 0.59}, "top_over_its_two_ends_eV": {"r²SCAN": [0.09, 0.85]}, "top_over_the_lowest_form_eV": {"r²SCAN": 2.12}}], "lowest_route_in_any_direction": {"hops_in_a_repeat": 32, "repeat_A": 5.38, "highest_hop": 2, "migration_barrier_eV": {"r²SCAN": 2.12, "PBEsol": 1.74, "RPBE": 1.73}}}], "at_the_boundary": [{"defect": "Cl in place of Ni, with one Ni vacancy", "searched": {"PET-MAD": {"starts": 375, "forms": 310, "paths": 623}, "r²SCAN": {"forms": 63, "paths": 27, "further_tops_looked_at": 29}}, "forms": [{"form": "A", "Cl": {"height_A": 0.0, "neighbours_A": {"Si": [2.35, 2.35]}, "next_atom_beyond_those_A": 2.92, "Voronoi_volume_A3": 20.0, "from_the_nearest_Ni_site_A": 2.53, "Bader_charge_e": -0.78}, "antisites": ["Si on Ni, 2.3 Å from the empty site", "Si on Ni, 2.3 Å from the empty site"], "atoms_between_sites": ["Cl", "Si", "Si"], "element_of_the_empty_site": "Si", "emptiest_Ni_site_before_it_was_emptied": {"height_A": 1.94, "neighbours_A": {"Si": [2.25, 2.25, 2.29, 2.29, 2.34, 2.35, 2.37]}, "next_atom_beyond_those_A": 3.23, "Voronoi_volume_A3": 11.8}, "nearest_atom_to_that_site_now_A": 0.25, "Cl_to_that_A": 2.54, "host_atoms_well_off_their_sites": 3, "over_the_lowest_form_eV": {"r²SCAN": 0.0}}, {"form": "B", "Cl": {"height_A": 0.13, "neighbours_A": {"Ni": [2.3], "Si": [2.42]}, "next_atom_beyond_those_A": 2.99, "Voronoi_volume_A3": 20.2, "from_the_nearest_Ni_site_A": 2.36, "Bader_charge_e": -0.65}, "antisites": ["Si on Ni, 2.3 Å from the empty site", "Si on Ni, 5.0 Å from the empty site"], "atoms_between_sites": ["Cl", "Si", "Si", "Si"], "element_of_the_empty_site": "Si", "emptiest_Ni_site_before_it_was_emptied": {"height_A": 1.94, "neighbours_A": {"Si": [2.25, 2.25, 2.29, 2.29, 2.34, 2.35, 2.37]}, "next_atom_beyond_those_A": 3.23, "Voronoi_volume_A3": 11.8}, "nearest_atom_to_that_site_now_A": 0.14, "Cl_to_that_A": 3.02, "host_atoms_well_off_their_sites": 3, "over_the_lowest_form_eV": {"r²SCAN": 0.05}}, {"form": "C", "Cl": {"height_A": 0.14, "neighbours_A": {"Ni": [2.28], "Si": [2.36]}, "next_atom_beyond_those_A": 2.94, "Voronoi_volume_A3": 20.0, "from_the_nearest_Ni_site_A": 2.33, "Bader_charge_e": -0.66}, "antisites": ["Si on Ni, 2.3 Å from the empty site", "Si on Ni, 5.0 Å from the empty site"], "atoms_between_sites": ["Cl", "Si", "Si", "Si", "Si"], "element_of_the_empty_site": "Si", "emptiest_Ni_site_before_it_was_emptied": {"height_A": 1.94, "neighbours_A": {"Si": [2.25, 2.25, 2.29, 2.29, 2.34, 2.35, 2.37]}, "next_atom_beyond_those_A": 3.23, "Voronoi_volume_A3": 11.8}, "nearest_atom_to_that_site_now_A": 0.13, "Cl_to_that_A": 3.07, "host_atoms_well_off_their_sites": 4, "over_the_lowest_form_eV": {"r²SCAN": 0.08}}, {"form": "D", "Cl": {"height_A": 1.75, "neighbours_A": {"Si": [2.22, 2.47]}, "next_atom_beyond_those_A": 2.77, "Voronoi_volume_A3": 18.4, "from_the_nearest_Ni_site_A": 1.39, "Bader_charge_e": -0.8}, "emptiest_Ni_site_before_it_was_emptied": {"height_A": 1.94, "neighbours_A": {"Si": [2.25, 2.25, 2.29, 2.29, 2.34, 2.35, 2.37]}, "next_atom_beyond_those_A": 3.23, "Voronoi_volume_A3": 11.8}, "nearest_atom_to_that_site_now_A": 1.92, "Cl_to_that_A": 3.94, "host_atoms_well_off_their_sites": 5, "over_the_lowest_form_eV": {"r²SCAN": 1.37}}, {"form": "E", "Cl": {"height_A": 1.5, "neighbours_A": {"Si": [2.13]}, "next_atom_beyond_those_A": 2.58, "Voronoi_volume_A3": 18.0, "from_the_nearest_Ni_site_A": 1.26, "Bader_charge_e": -0.85}, "emptiest_Ni_site_before_it_was_emptied": {"height_A": 1.94, "neighbours_A": {"Si": [2.25, 2.25, 2.29, 2.29, 2.34, 2.35, 2.37]}, "next_atom_beyond_those_A": 3.23, "Voronoi_volume_A3": 11.8}, "nearest_atom_to_that_site_now_A": 1.65, "Cl_to_that_A": 3.64, "over_the_lowest_form_eV": {"r²SCAN": 1.39}}, {"form": "F", "Cl": {"height_A": 0.22, "neighbours_A": {"Ni": [2.36], "Si": [2.38, 2.61]}, "next_atom_beyond_those_A": 3.0, "Voronoi_volume_A3": 19.9, "from_the_nearest_Ni_site_A": 2.39, "Bader_charge_e": -0.69}, "antisites": ["Si on Ni, 2.2 Å from the empty site", "Si on Ni, 2.3 Å from the empty site", "Si on Ni, 5.4 Å from the empty site"], "atoms_between_sites": ["Cl", "Ni", "Si", "Si"], "element_of_the_empty_site": "Si", "emptiest_Ni_site_before_it_was_emptied": {"height_A": 1.94, "neighbours_A": {"Si": [2.25, 2.25, 2.29, 2.29, 2.34, 2.35, 2.37]}, "next_atom_beyond_those_A": 3.23, "Voronoi_volume_A3": 11.8}, "nearest_atom_to_that_site_now_A": 0.15, "Cl_to_that_A": 2.73, "host_atoms_well_off_their_sites": 5, "over_the_lowest_form_eV": {"r²SCAN": 1.5}}, {"form": "G", "Cl": {"height_A": 1.52, "neighbours_A": {"Si": [2.1], "Ni": [2.34]}, "next_atom_beyond_those_A": 2.88, "Voronoi_volume_A3": 18.7, "from_the_nearest_Ni_site_A": 1.97, "Bader_charge_e": -0.81}, "antisites": ["Si on Ni, 3.7 Å from the empty site"], "atoms_between_sites": ["Cl"], "element_of_the_empty_site": "Ni", "emptiest_Ni_site_before_it_was_emptied": {"height_A": 1.94, "neighbours_A": {"Si": [2.25, 2.25, 2.29, 2.29, 2.34, 2.35, 2.37]}, "next_atom_beyond_those_A": 3.23, "Voronoi_volume_A3": 11.8}, "nearest_atom_to_that_site_now_A": 0.22, "Cl_to_that_A": 3.11, "host_atoms_well_off_their_sites": 1, "over_the_lowest_form_eV": {"r²SCAN": 1.58}}, {"form": "H", "Cl": {"height_A": 0.15, "neighbours_A": {"Si": [2.19], "Ni": [2.32]}, "next_atom_beyond_those_A": 2.69, "Voronoi_volume_A3": 18.4, "from_the_nearest_Ni_site_A": 2.41, "Bader_charge_e": -0.77}, "antisites": ["Cl on Si, 2.5 Å from the empty site", "Si on Ni, 4.0 Å from the empty site"], "atoms_between_sites": ["Ni", "Si"], "element_of_the_empty_site": "Ni", "emptiest_Ni_site_before_it_was_emptied": {"height_A": 0.0, "neighbours_A": {"Si": [2.38, 2.38, 2.38, 2.38, 2.4, 2.41, 2.41, 2.5]}, "next_atom_beyond_those_A": 3.81, "Voronoi_volume_A3": 12.5}, "nearest_atom_to_that_site_now_A": 2.14, "Cl_to_that_A": 2.77, "host_atoms_well_off_their_sites": 2, "over_the_lowest_form_eV": {"r²SCAN": 2.08}}, {"form": "I", "Cl": {"height_A": 0.01, "neighbours_A": {"Ni": [2.22], "Si": [2.52, 2.69, 2.81, 2.87]}, "next_atom_beyond_those_A": 3.13, "Voronoi_volume_A3": 18.8, "from_the_nearest_Ni_site_A": 2.62, "Bader_charge_e": -0.64}, "antisites": ["Si on Ni, 2.3 Å from the empty site", "Si on Ni, 5.4 Å from the empty site"], "atoms_between_sites": ["Cl", "Ni", "Si", "Si", "Si"], "element_of_the_empty_site": "Si", "emptiest_Ni_site_before_it_was_emptied": {"height_A": 1.94, "neighbours_A": {"Si": [2.25, 2.25, 2.29, 2.29, 2.34, 2.35, 2.37]}, "next_atom_beyond_those_A": 3.23, "Voronoi_volume_A3": 11.8}, "nearest_atom_to_that_site_now_A": 0.12, "Cl_to_that_A": 2.63, "host_atoms_well_off_their_sites": 5, "over_the_lowest_form_eV": {"r²SCAN": 2.15}}, {"form": "J", "Cl": {"height_A": 1.38, "neighbours_A": {"Si": [2.08]}, "next_atom_beyond_those_A": 2.76, "Voronoi_volume_A3": 20.8, "from_the_nearest_Ni_site_A": 2.06, "Bader_charge_e": -0.84}, "antisites": ["Si on Ni, 3.7 Å from the empty site"], "atoms_between_sites": ["Cl", "Ni", "Si"], "element_of_the_empty_site": "Ni", "emptiest_Ni_site_before_it_was_emptied": {"height_A": 1.94, "neighbours_A": {"Si": [2.25, 2.25, 2.29, 2.29, 2.34, 2.35, 2.37]}, "next_atom_beyond_those_A": 3.23, "Voronoi_volume_A3": 11.8}, "nearest_atom_to_that_site_now_A": 0.24, "Cl_to_that_A": 3.26, "host_atoms_well_off_their_sites": 3, "over_the_lowest_form_eV": {"r²SCAN": 2.61}}, {"form": "K", "Cl": {"height_A": 0.07, "neighbours_A": {"Si": [2.41, 2.54, 2.77, 2.8, 2.84, 3.06], "Ni": [3.09]}, "next_atom_beyond_those_A": 3.16, "Voronoi_volume_A3": 18.8, "from_the_nearest_Ni_site_A": 1.7, "Bader_charge_e": -0.73}, "emptiest_Ni_site_before_it_was_emptied": {"height_A": 3.35, "neighbours_A": {"Si": [2.32, 2.33, 2.33, 2.33, 2.34, 2.34, 2.36, 2.37]}, "next_atom_beyond_those_A": 3.69, "Voronoi_volume_A3": 11.1}, "nearest_atom_to_that_site_now_A": 1.96, "Cl_to_that_A": 4.66, "host_atoms_well_off_their_sites": 2, "over_the_lowest_form_eV": {"r²SCAN": 3.06}}], "main_hops": [{"hop": 1, "between_forms": ["E", "D"], "atoms_that_move_A": [["Cl", 1.72], ["Si", 1.3], ["Si", 1.27], ["Si", 1.17], ["Si", 1.09], ["Si", 1.03]], "Cl_at_the_top": {"height_A": 1.66, "neighbours_A": {"Si": [2.16, 2.38]}, "next_atom_beyond_those_A": 2.71, "Voronoi_volume_A3": 18.0, "Bader_charge_e": -0.86}, "top_over_its_two_ends_eV": {"r²SCAN": [0.31, 0.33]}, "top_over_the_lowest_form_eV": {"r²SCAN": 1.7}}, {"hop": 2, "between_forms": ["I", "F"], "atoms_that_move_A": [["Ni", 2.69]], "Ni_at_the_top": {"height_A": 0.75, "neighbours_A": {"Cl": [2.16], "Si": [2.18, 2.25, 2.47], "Ni": [2.45]}, "next_atom_beyond_those_A": 2.76, "Voronoi_volume_A3": 13.6, "Bader_charge_e": -0.24}, "top_over_its_two_ends_eV": {"r²SCAN": [0.15, 0.79]}, "top_over_the_lowest_form_eV": {"r²SCAN": 2.3}}, {"hop": 3, "between_forms": ["K", "H"], "atoms_that_move_A": [["Cl", 1.2], ["Si", 0.87]], "Cl_at_the_top": {"height_A": 0.04, "neighbours_A": {"Si": [2.55, 2.57, 2.78, 2.78, 2.8, 2.87], "Ni": [3.08, 3.13, 3.17]}, "next_atom_beyond_those_A": 3.35, "Voronoi_volume_A3": 18.6, "Bader_charge_e": -0.7}, "top_over_its_two_ends_eV": {"r²SCAN": [0.01, 0.99]}, "top_over_the_lowest_form_eV": {"r²SCAN": 3.07}}, {"hop": 4, "between_forms": ["one that isn't listed", "one that isn't listed"], "atoms_that_move_A": [["Ni", 2.91], ["Si", 1.72]], "Ni_at_the_top": {"height_A": 2.41, "neighbours_A": {"Si": [2.2, 2.21, 2.24, 2.27, 2.41]}, "next_atom_beyond_those_A": 2.82, "Voronoi_volume_A3": 14.2, "Bader_charge_e": -0.63}, "top_over_the_lowest_form_eV": {"r²SCAN": 3.4}}, {"hop": 5, "between_forms": ["one that isn't listed", "one that isn't listed"], "atoms_that_move_A": [["Si", 2.14], ["Ni", 1.97], ["Si", 1.59]], "Si_at_the_top": {"height_A": 1.56, "neighbours_A": {"Ni": [2.29, 2.63], "Si": [2.37, 2.47, 2.51, 2.78], "Cl": [2.77]}, "next_atom_beyond_those_A": 3.05, "Voronoi_volume_A3": 14.8, "Bader_charge_e": 0.31}, "top_over_the_lowest_form_eV": {"r²SCAN": 3.43}}, {"hop": 6, "between_forms": ["H", "one that isn't listed"], "atoms_that_move_A": [["Ni", 2.76]], "Ni_at_the_top": {"height_A": 2.46, "neighbours_A": {"Si": [2.12, 2.16, 2.25, 2.35, 2.51]}, "next_atom_beyond_those_A": 2.77, "Voronoi_volume_A3": 13.3, "Bader_charge_e": -0.6}, "top_over_the_lowest_form_eV": {"r²SCAN": 3.45}}, {"hop": 7, "between_forms": ["G", "J"], "atoms_that_move_A": [["Ni", 2.96], ["Si", 1.26]], "Ni_at_the_top": {"height_A": 0.99, "neighbours_A": {"Si": [2.13, 2.29, 2.4], "Cl": [2.19]}, "next_atom_beyond_those_A": 2.66, "Voronoi_volume_A3": 14.1, "Bader_charge_e": -0.32}, "top_over_its_two_ends_eV": {"r²SCAN": [1.88, 0.85]}, "top_over_the_lowest_form_eV": {"r²SCAN": 3.47}}], "lowest_route_along_[1-10]": {"highest_hop": 2, "migration_barrier_eV": {"r²SCAN": 2.3, "PBEsol": 2.15, "RPBE": 1.95}}, "lowest_route_along_[33-2]": {"hops_in_a_repeat": 26, "repeat_A": {"[1-10]": 1.9, "[33-2]": 6.32}, "highest_hop": 7, "migration_barrier_eV": {"r²SCAN": 3.47, "PBEsol": 3.3, "RPBE": 2.97}}}], "result": {"in the perfect crystal": {"migration_barrier_eV": {"r²SCAN": 2.12, "PBEsol": 1.74, "RPBE": 1.73}}, "along [1-10]": {"migration_barrier_eV": {"r²SCAN": 2.3, "PBEsol": 2.15, "RPBE": 1.95}}, "along [33-2]": {"migration_barrier_eV": {"r²SCAN": 3.47, "PBEsol": 3.3, "RPBE": 2.97}}, "segregation_energy_eV_negative_if_bound": {"r²SCAN": -2.58, "PBEsol": -2.51, "RPBE": -2.29}, "easiest_top_over_the_lowest_state_in_the_perfect_crystal_eV": {"r²SCAN": -0.29, "PBEsol": -0.36, "RPBE": -0.34}, "easiest_direction_less_the_perfect_crystal_eV": {"r²SCAN": 0.18, "PBEsol": 0.41, "RPBE": 0.22}, "agreement": "The methods agree on the sign. In r²SCAN, PBEsol and RPBE the migration barrier is higher along the boundary. They span 0.23 eV, or 56% of the largest.", "with_the_segregation_energy_counted": {"about": "That difference plus the segregation energy is the change in the activation energy of the flux that this defect carries, while it's dilute and in equilibrium with the perfect crystal. A strongly bound one soon fills its sites, and then gains less. Another defect may carry more.", "easiest_direction_less_the_perfect_crystal_eV": {"r²SCAN": -2.41, "PBEsol": -2.1, "RPBE": -2.07}, "agreement": "The methods agree on the sign. In r²SCAN, PBEsol and RPBE that flux has a lower activation energy along the boundary. They span 0.34 eV, or 14% of the largest."}, "log10_rates": {"about": "The common logarithm of (kT/h) exp(−E/kT), per second, with that migration barrier as E. The prefactor is assumed, and entropies and correlation are left out, so it may be off by a few powers of ten. It's for a defect that is already there.", "at_100_C": {"easiest direction": {"r²SCAN": -18.2, "PBEsol": -16.1, "RPBE": -13.4, "spread": 4.8}, "perfect crystal": {"r²SCAN": -15.7, "PBEsol": -10.6, "RPBE": -10.5, "spread": 5.2}}, "at_400_C": {"easiest direction": {"r²SCAN": -4.1, "PBEsol": -2.9, "RPBE": -1.5, "spread": 2.6}, "perfect crystal": {"r²SCAN": -2.7, "PBEsol": 0.1, "RPBE": 0.2, "spread": 2.9}}}}, "structures": {"of": "Cl in place of Ni, with one Ni vacancy, at the boundary, relaxed in r²SCAN", "cell_A": [[5.7128, -6.3158, 0.0], [5.7128, 6.3158, 0.0], [0.0, 0.0, 23.3645]], "boundary_at_z_A": 11.68, "symbols": "Si Si Si Si Si Si Si Si Si Si Si Si Ni Ni Ni Ni Ni Ni Ni Ni Ni Si Si Si Si Si Si Si Si Si Si Si Si Si Si Si Si Si Si Si Si Si Si Si Si Si Si Si Si Si Si Si Si Si Si Si Si Si Si Si Si Si Si Si Si Si Si Si Si Si Si Si Si Si Si Si Si Si Si Si Si Si Si Si Si Si Si Si Si Si Si Si Si Ni Ni Ni Ni Ni Ni Ni Ni Ni Ni Ni Ni Ni Ni Ni Ni Ni Ni Ni Ni Ni Ni Ni Ni Ni Ni Ni Ni Ni Ni Ni Cl", "lowest_form_A": [[1.29, 2.95, 0.0], [3.23, 4.45, 0.0], [5.58, 6.23, 1.33], [5.58, 6.23, 22.03], [5.1, 2.95, 0.0], [7.04, 4.45, 0.0], [9.38, 6.23, 1.33], [9.38, 6.23, 22.03], [8.91, 2.95, 0.0], [10.85, 4.45, 0.0], [13.19, 6.23, 1.33], [13.19, 6.23, 22.03], [1.74, 0.5, 0.0], [1.96, 3.96, 1.94], [1.96, 3.96, 21.42], [5.55, 0.5, 0.0], [5.77, 3.96, 1.94], [5.77, 3.96, 21.42], [9.36, 0.5, 0.0], [9.58, 3.96, 1.94], [9.58, 3.96, 21.42], [1.86, 1.62, 2.09], [3.84, 3.44, 3.06], [1.91, 5.13, 3.86], [1.9, 0.54, 4.57], [3.81, 2.29, 5.33], [1.91, 4.04, 6.32], [3.81, 5.77, 7.13], [3.83, 1.2, 7.75], [1.84, 2.89, 8.6], [3.86, 4.82, 9.67], [0.08, 0.1, 10.39], [1.84, 2.94, 14.8], [3.78, 2.42, 10.0], [0.01, 0.21, 12.98], [3.86, 4.88, 13.7], [3.76, 2.45, 13.39], [3.82, 1.24, 15.63], [3.8, 5.82, 16.26], [1.91, 4.08, 17.06], [3.8, 2.31, 18.05], [1.9, 0.56, 18.81], [1.9, 5.15, 19.52], [3.84, 3.45, 20.31], [1.86, 1.63, 21.28], [5.68, 1.62, 2.08], [7.65, 3.43, 3.05], [5.71, 5.13, 3.86], [5.71, 0.53, 4.55], [7.62, 2.29, 5.32], [5.73, 4.03, 6.29], [7.61, 5.77, 7.1], [7.59, 1.17, 7.8], [5.71, 2.87, 8.57], [7.6, 4.69, 9.6], [3.76, 0.06, 10.43], [6.0, 1.88, 11.71], [8.18, 3.48, 11.74], [3.76, 0.08, 12.95], [7.56, 4.76, 13.81], [5.68, 2.92, 14.82], [7.6, 1.23, 15.55], [7.6, 5.81, 16.28], [5.72, 4.07, 17.08], [7.62, 2.32, 18.04], [5.7, 0.55, 18.82], [5.71, 5.15, 19.52], [7.65, 3.45, 20.31], [5.68, 1.63, 21.28], [9.49, 1.62, 2.08], [11.45, 3.43, 3.06], [9.53, 5.14, 3.85], [9.5, 0.54, 4.57], [11.42, 2.28, 5.35], [9.52, 4.06, 6.31], [11.44, 5.77, 7.1], [11.43, 1.16, 7.78], [9.42, 2.92, 8.56], [11.42, 4.69, 9.62], [7.54, 0.0, 10.4], [9.52, 1.69, 10.81], [10.78, 3.48, 11.75], [7.6, 0.11, 13.0], [11.45, 4.75, 13.8], [9.43, 2.94, 14.71], [11.41, 1.22, 15.57], [11.44, 5.81, 16.27], [9.52, 4.08, 17.03], [11.41, 2.31, 18.01], [9.5, 0.57, 18.78], [9.52, 5.15, 19.51], [11.45, 3.45, 20.3], [9.48, 1.63, 21.28], [3.79, 1.09, 3.34], [3.81, 4.61, 5.15], [1.91, 1.72, 6.54], [1.92, 5.23, 8.34], [3.79, 5.99, 11.67], [-0.06, 2.45, 13.71], [1.94, 5.28, 15.04], [1.9, 1.76, 16.84], [3.81, 4.63, 18.24], [3.79, 1.1, 20.03], [7.6, 1.08, 3.33], [7.63, 4.6, 5.12], [5.73, 1.71, 6.5], [5.72, 5.2, 8.32], [7.53, 2.31, 9.79], [7.61, 5.74, 11.7], [7.46, 2.39, 13.59], [5.7, 5.25, 15.08], [5.72, 1.74, 16.88], [7.63, 4.63, 18.25], [7.6, 1.1, 20.03], [11.41, 1.08, 3.36], [11.43, 4.59, 5.13], [9.5, 1.73, 6.55], [9.52, 5.27, 8.35], [11.31, 2.37, 9.66], [11.37, 5.83, 11.7], [9.51, 5.33, 15.03], [9.49, 1.77, 16.81], [11.43, 4.62, 18.23], [11.4, 1.1, 20.01], [2.21, 2.89, 11.68]], "top_of_the_easiest_route_A": [[1.29, 2.95, 0.0], [3.23, 4.45, 0.0], [5.58, 6.23, 1.33], [5.58, 6.23, 22.03], [5.1, 2.95, 0.0], [7.04, 4.45, 0.0], [9.38, 6.23, 1.33], [9.38, 6.23, 22.03], [8.91, 2.95, 0.0], [10.85, 4.45, 0.0], [13.19, 6.23, 1.33], [13.19, 6.23, 22.03], [1.74, 0.5, 0.0], [1.96, 3.96, 1.94], [1.96, 3.96, 21.42], [5.55, 0.5, 0.0], [5.77, 3.96, 1.94], [5.77, 3.96, 21.42], [9.36, 0.5, 0.0], [9.58, 3.96, 1.94], [9.58, 3.96, 21.42], [1.87, 1.63, 2.08], [3.84, 3.44, 3.05], [1.92, 5.13, 3.85], [1.91, 0.54, 4.55], [3.84, 2.3, 5.32], [1.93, 4.04, 6.31], [3.85, 5.78, 7.11], [3.86, 1.21, 7.75], [1.94, 2.88, 8.6], [3.9, 4.84, 9.61], [0.14, 0.08, 10.4], [0.05, 2.52, 13.85], [3.97, 2.44, 10.01], [0.04, -0.12, 12.95], [3.74, 4.77, 13.79], [3.31, 2.36, 13.8], [3.71, 1.18, 15.75], [3.76, 5.79, 16.27], [1.88, 4.03, 17.01], [3.76, 2.34, 18.06], [1.87, 0.52, 18.88], [1.88, 5.13, 19.48], [3.83, 3.46, 20.32], [1.84, 1.63, 21.29], [5.69, 1.63, 2.08], [7.65, 3.43, 3.04], [5.72, 5.14, 3.84], [5.72, 0.53, 4.54], [7.64, 2.29, 5.32], [5.75, 4.04, 6.27], [7.65, 5.78, 7.07], [7.64, 1.16, 7.77], [5.81, 2.88, 8.54], [7.64, 4.65, 9.56], [3.77, 0.05, 10.4], [6.04, 1.87, 11.61], [8.19, 3.42, 11.72], [3.71, 0.15, 12.94], [7.56, 4.68, 13.81], [5.58, 2.88, 14.76], [7.53, 1.24, 15.55], [7.57, 5.78, 16.3], [5.68, 4.04, 17.08], [7.57, 2.29, 18.04], [5.68, 0.55, 18.82], [5.69, 5.15, 19.52], [7.64, 3.43, 20.32], [5.67, 1.63, 21.28], [9.49, 1.63, 2.08], [11.46, 3.44, 3.05], [9.54, 5.14, 3.84], [9.52, 0.55, 4.56], [11.45, 2.29, 5.34], [9.54, 4.06, 6.28], [11.47, 5.77, 7.09], [11.48, 1.18, 7.77], [9.52, 2.91, 8.55], [11.46, 4.7, 9.58], [7.58, 0.01, 10.39], [9.58, 1.66, 10.81], [10.83, 3.5, 11.71], [7.61, 0.11, 13.0], [11.44, 4.89, 13.83], [9.3, 2.92, 14.7], [11.42, 1.14, 15.74], [11.4, 5.79, 16.27], [9.5, 4.06, 17.04], [11.36, 2.33, 18.03], [9.48, 0.57, 18.8], [9.5, 5.15, 19.52], [11.45, 3.45, 20.31], [9.46, 1.63, 21.29], [3.8, 1.09, 3.34], [3.83, 4.62, 5.14], [1.94, 1.74, 6.51], [1.95, 5.23, 8.32], [3.84, 5.97, 11.7], [1.41, 1.58, 12.43], [1.89, 5.35, 15.08], [1.85, 1.7, 16.98], [3.8, 4.64, 18.26], [3.77, 1.11, 20.05], [7.62, 1.08, 3.34], [7.64, 4.6, 5.1], [5.76, 1.72, 6.5], [5.78, 5.23, 8.29], [7.64, 2.29, 9.75], [7.67, 5.64, 11.64], [7.38, 2.36, 13.55], [5.67, 5.23, 15.07], [5.66, 1.74, 16.87], [7.6, 4.59, 18.26], [7.58, 1.08, 20.04], [11.42, 1.09, 3.34], [11.45, 4.6, 5.12], [9.54, 1.73, 6.54], [9.55, 5.26, 8.32], [11.4, 2.36, 9.69], [11.36, 5.83, 11.68], [9.46, 5.3, 15.02], [9.44, 1.76, 16.81], [11.38, 4.63, 18.25], [11.37, 1.1, 20.04], [2.34, 3.33, 11.56]]}, "notes_on_the_results": {"doubts": ["For Cl in place of Ni, with one Ni vacancy, at the boundary: its lowest form has an atom on another element's site, and might come apart. Such forms weren't sought systematically, so other cells may have one that was missed. In r²SCAN, at the relaxations' settings, it lies 0.83 eV under the lowest relaxed form with none, from which its barriers would be that much lower.", "For Cl in place of Ni, with one Ni vacancy, at the boundary: its route along [1-10] passes a form with an atom on another element's site, and such routes weren't sought systematically.", "For Cl in place of Ni, with one Ni vacancy, at the boundary: its route along [33-2] passes a form with an atom on another element's site, and such routes weren't sought systematically.", "For Cl in place of Ni, with one Ni vacancy, in the perfect crystal: its lowest form has an atom on another element's site, and might come apart. Such forms weren't sought systematically, so other cells may have one that was missed.", "For Cl in place of Ni, with one Ni vacancy, in the perfect crystal: its route in any direction passes a form with an atom on another element's site, and such routes weren't sought systematically.", "In the perfect crystal a lone Ni vacancy's lowest route passes through antisites in r²SCAN. Those weren't sought systematically beside the guest, so the guest's barrier may be too high, and its values don't compare with that vacancy's."]}, "run_times": ["search for forms and paths on the learned potential PET-MAD (125 atoms): 4,936 s on 16 vCPUs (Intel Xeon).", "r²SCAN relaxations of forms, paths and saddles in the DFT code, 22 runs (125 atoms): 18 to 200 s each on one H100.", "force constants on the learned potential PET-MAD, from which DFT's optimiser starts, 17 runs (125 atoms): 33 to 359 s each on 8 vCPUs (AMD EPYC, Intel Xeon).", "search for forms and paths on the learned potential PET-MAD, 17 runs (95 to 125 atoms): 4 to 2,259 s each on 8 vCPUs (AMD EPYC, Intel Xeon).", "r²SCAN single point, with a search for lower electronic states, in the DFT code, 18 runs (125 atoms): 29 to 39 s each on one H100.", "PBEsol stresses of the perfect crystal, for its lattice, in the DFT code (3 atoms): 6 s on 16 vCPUs (AMD EPYC).", "PBEsol single point, with a search for lower electronic states, in the DFT code, 6 runs (125 to 126 atoms): 17 to 19 s each on one H100.", "RPBE stresses of the perfect crystal, for its lattice, in the DFT code (3 atoms): 6 s on 16 vCPUs (AMD EPYC).", "RPBE single point, with a search for lower electronic states, in the DFT code, 6 runs (125 to 126 atoms): 17 to 23 s each on one H100.", "r²SCAN single point, with a search for lower electronic states, in the DFT code (126 atoms): 26 s on one H200.", "r²SCAN relaxations of forms, paths and saddles in the DFT code, 10 runs (95 atoms): 159 to 766 s each on 8 vCPUs (AMD EPYC 9755).", "r²SCAN single point, with a search for lower electronic states, in the DFT code, 9 runs (95 to 96 atoms): 436 to 698 s each on 8 vCPUs (AMD EPYC, AMD EPYC 9755).", "PBEsol single point, with a search for lower electronic states, in the DFT code, 4 runs (95 to 96 atoms): 173 to 252 s each on 8 vCPUs (AMD EPYC, AMD EPYC 9755).", "RPBE single point, with a search for lower electronic states, in the DFT code, 4 runs (95 to 96 atoms): 211 to 266 s each on 8 vCPUs (AMD EPYC, AMD EPYC 9755)."]}